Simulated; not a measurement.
{"formula": "RhSeF", "space_group": "P3m1", "property": "Pockels effect", "method": {"name": "r²SCAN perturbation theory for χ⁽²⁾, the Raman tensors and the Born charges, and r²SCAN+rVV10 finite displacements for the vibrations at Γ, in a clamped cell at 0 K and at low optical frequency", "program": "The DFT code, with our own scripts for combining those by Veithen, Gonze and Ghosez's formula", "known_error": "In our tests on three crystals whose gaps in r²SCAN are under 1.5 eV, CdSe's r was 0.9 times the measured one, GaAs's 1.4 times, and CuCl's had the wrong sign."}, "notes": ["r is in Voigt's notation, with x along a and z along c. Symmetry gives the entries that aren't listed, and all change sign in the inverted crystal.", "Each largest value is over all polarisations of the light and directions of the field. The field's sense, which isn't given, is the one that makes r positive, and its parts' signs follow that.", "A field E changes the refractive index n by −n³rE/2."], "caution": "The crystal's structure or ground state is in some doubt; see the notes after the results.", "structure": {"cell": {"a": 3.394, "c": 4.834}, "sites": [["Rh", "1a", 0, 0, 0], ["Se", "1b", "1/3", "2/3", 0.2677], ["F", "1c", "2/3", "1/3", 0.7602]], "relaxed_in": "r²SCAN+rVV10", "starting_structure": "a calculated one from the Open Quantum Materials Database"}, "values": {"largest_r_pm_per_V": 7.04, "largest_n3r_pm_per_V": 221, "largest_n3r_over_the_permittivity_along_the_field_pm_per_V": 20.0, "of_the_largest_r": {"light_polarised": "at θ = 59° from z and φ = −30° from x", "field": "at θ = 72° from z and φ = −30° from x", "electrons_part_pm_per_V": 4.09, "ions_part_pm_per_V": 2.95, "clamped_permittivity_along_the_field": 18.7, "vibrations_that_give_most": [{"frequency_cm-1": 213, "part_pm_per_V": 2.5, "kinetic_energy": "77% on F and 23% on Se"}, {"frequency_cm-1": 277, "part_pm_per_V": 0.53, "kinetic_energy": "67% on F and 31% on Se"}]}, "of_the_largest_n3r": {"light_polarised": "at θ = 78° from z and φ = −30° from x", "field": "at θ = 67° from z and φ = −30° from x", "refractive_index": 3.31, "r_pm_per_V": 6.09, "electrons_part_pm_per_V": 3.46, "ions_part_pm_per_V": 2.62, "vibrations_that_give_most": [{"frequency_cm-1": 213, "part_pm_per_V": 2.1, "kinetic_energy": "77% on F and 23% on Se"}, {"frequency_cm-1": 277, "part_pm_per_V": 0.44, "kinetic_energy": "67% on F and 31% on Se"}]}, "of_the_largest_n3r_over_the_permittivity": {"light_polarised": "at θ = 83° from z and φ = −30° from x", "field": "at θ = 17° from z and φ = −30° from x", "refractive_index": 3.387, "r_pm_per_V": 3.78, "electrons_part_pm_per_V": 1.91, "ions_part_pm_per_V": 1.87, "clamped_permittivity_along_the_field": 7.33, "vibrations_that_give_most": [{"frequency_cm-1": 277, "part_pm_per_V": 0.99, "kinetic_energy": "67% on F and 31% on Se"}, {"frequency_cm-1": 213, "part_pm_per_V": 0.61, "kinetic_energy": "77% on F and 23% on Se"}]}, "r_pm_per_V": {"r51": -4.26, "r22": -4.0, "r13": -2.45, "r33": -1.32}, "electrons_parts_pm_per_V": {"r51": -2.94, "r22": -2.21, "r13": -1.17, "r33": 2.31}, "ions_parts_pm_per_V": {"r51": -1.32, "r22": -1.79, "r13": -1.28, "r33": -3.63}, "refractive_indices_for_light_polarised": {"across c": 3.423, "along c": 2.158}}, "ground_state": {"method": "r²SCAN+rVV10", "program": "dft", "energy_above_hull_meV_per_atom": 0, "magnetic_order": "none"}, "notes_on_the_results": {"notes": ["The electrons' response keeps r²SCAN's own gap, which is about 1.1 eV on its k-mesh, though a mesh can miss the band edges. The cell is clamped, as above its acoustic resonances, so the part that a piezoelectric strain adds is left out.", "The remaining notes are on the crystal's structure and ground state.", "In our tests on compounds of Rh, Ir, Pd, Pt or Au with oxygen or a halogen, so narrow a gap in r²SCAN+rVV10 was typically 45 to 65% narrower than HSE06's, which may itself be too wide."]}, "run_times": {"this_property": ["r²SCAN DFPT Raman tensors and χ⁽²⁾ with their ground state (3 atoms, 245 k-points, further k-points of its own for the field's response): 19 s on 16 vCPUs (AMD EPYC).", "r²SCAN+rVV10 finite-difference Γ-point phonons with their ground state (3 atoms, 384 k-points): 22 s on 4 vCPUs (AMD EPYC).", "r²SCAN DFPT permittivity and Born charges with their ground state (3 atoms, 384 k-points, further k-points of its own for the field's response): 13 s on 4 vCPUs (AMD EPYC).", "Together these used 7.4 vCPU-minutes."]}}